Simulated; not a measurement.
{"material": "a (110) superlattice of rutile TiO₂ and ZrO₂, with 2 and 2 planes of cations in turn, stress-free", "wanted": "its permittivity, soft modes and gap, as a capacitor's dielectric", "series": ["a (110) superlattice of rutile TiO₂ and another oxide, with 2 and 2 planes of cations in turn, stress-free: that oxide changes", "a (110) superlattice of rutile TiO₂ and ZrO₂, stress-free: the number of planes of each changes", "a (hkl) superlattice of rutile TiO₂ and ZrO₂, with 2 and 2 planes of cations in turn, stress-free: the layers' plane changes"], "method": "Plane-wave PAW DFT in VASP 6.6.1 (a patched build, r10), at 0 K and without spin, in a neutral periodic cell, Ti₈Zr₈O₃₂. It has a cutoff of 600 eV, mostly the GW potentials, a correction for Pulay stress, and 6 k-points, moved a quarter of a step off Γ. The learned potential PET-MAD searched for distortions from 34 shaken starts, and PBEsol relaxed its lowest 3 minima and went on from the lowest. Each functional relaxed the atoms and the lattice itself, and went on downhill wherever a vibration at Γ was unstable, alone or with a strain, whose stiffness was taken from the learned potential. So only distortions with this cell's period were tried. Force constants are by central differences: along all 141 directions in PBEsol, and along the soft and polar ones (26 in r²SCAN+rVV10 and 26 in the LDA) in the others, with PBEsol's between the rest. Optical permittivities and Born charges are by perturbation theory, which VASP doesn't have for meta-GGAs. So each permittivity that is labelled r²SCAN+rVV10 has that functional's structure and forces, but PBEsol's optical part and Born charges on that structure. For fields of 1 MV/cm, the atoms are relaxed at fixed strain under the field's forces on their zero-field Born charges, with the symmetry that the field leaves. Gaps are on a finer mesh through Γ. A hybrid's is for the r²SCAN+rVV10 structure, as PBEsol's gap there plus the hybrid's change from it on a coarse mesh. The dielectric-dependent hybrid is PBE0 with its share of exact exchange set to 1 over PBEsol's mean optical permittivity there.", "definitions": "Permittivities are relative and at fixed strain, for one domain with classical ions at 0 K, and have no part from moving walls, hopping defects or carriers. a, b and c are the conventional axes of the ideal rutile structure, as this cell deforms them. Where it shears them, values along a, b and c are along the three perpendicular directions that lie nearest to them. A mean is a third of the trace. A numerical range is for every force constant being 0.1 eV/Å² stiffer or softer, and a permittivity is given as over a value where a direction that carries a dipole is too flat to resolve. The permittivity between two fields is the change in electric displacement over the change in field, each applied to the relaxed cell. An axis's soft mode is the lowest transverse vibration that gives at least a tenth of the ions' permittivity along it, or else the one that gives most. Where several give about a tenth, a slight change in the forces can change which that is. A negative frequency is an imaginary one. A polar distortion is one that allows a polarisation which the ions on their ideal sites wouldn't, and may be only a dopant's off-centring. Shifts are from the nearest ideal sites, less the anions' mean shift. Their polarisation has no part from the electrons, and includes that of the atoms that move around a dopant or vacancy, which isn't ferroelectricity. Space groups hold within 0.012 Å, and coordinations are Hoppe's effective ones. A cell's framework is the bonds of the cations on Ti's sites, up to 1.3 times each one's mean length. The cell counts as its phase while it keeps most of the ideal framework's bonds, gains few others, and keeps roughly its shape, so it may be tilted, distorted, or rebuilt around a dopant.", "known_errors": ["Against measurements, where the first method is judged by marks that were set beforehand. In these checks alone, a cell with any polar distortion counts as having a 1/ε of 0, since none of the measured crystals is ferroelectric.", "1/ε of rutile, anatase, SnO₂ and GeO₂ at room temperature, in r²SCAN+rVV10, PBEsol and the LDA: 7 values are off by a mean 27%, 31% and 21%, or with signs −23%, −31% and −19% (mark 20%). That misses.", "1/ε of rutile, titanates and BaZrO₃ under 50 K, in r²SCAN+rVV10, PBEsol and the LDA: 6 values are off by a mean 32%, 49% and 31%, or with signs −27%, −49% and −2.7% (mark 20%). That misses.", "1/ε between undoped oxides or their axes, in r²SCAN+rVV10, PBEsol and the LDA: 20 changes are off by 23%, 24% and 26% of their mean size (mark 50%); the sign is right in 20, 20 and 20 of 20 (mark 80%). That passes. Scored again afterwards, with each polar cell's own permittivity: 20 changes are off by 24%, 26% and 26% of their mean size; the sign is right in 20, 19 and 20 of 20.", "SrTiO₃'s permittivity between ±1 MV/cm at room temperature, from a fit that is probably extrapolated, and which of two directions in rutile a field lowers more, in r²SCAN+rVV10, PBEsol and the LDA: 1 value is off by 39%, 54% and 17%, or with signs 39%, 54% and 17% (mark 30%); the sign is right in 1, 1 and 1 of 1 (mark 100%). That misses.", "Undoped oxides' soft modes at room temperature, in r²SCAN+rVV10, PBEsol and the LDA: 11 values are off by a mean 17%, 27% and 15%, or with signs −14%, −27% and −9% (mark 15%). That misses.", "Undoped oxides' lattice constants at room temperature, in r²SCAN+rVV10, PBEsol and the LDA: 12 values are off by a mean 0.2%, 0.3% and 1.2%, or with signs −0.2%, −0.3% and −1.2% (mark 0.5%). That passes.", "Undoped oxides' optical permittivity, which for the first method is PBEsol's on its structure, in r²SCAN+rVV10, PBEsol and the LDA: 7 values are off by a mean 15%, 16% and 15%, or with signs 15%, 16% and 15% (mark 10%). That misses.", "Undoped oxides' gaps, mostly optical ones, in HSE06, the dielectric-dependent hybrid, r²SCAN+rVV10, PBEsol and the LDA: 18 values are off by a mean 8%, 6%, 29%, 42% and 40%, or with signs −2.6%, 3.0%, −29%, −42% and −40% (mark 10%); 11 changes are off by 38%, 20%, 38%, 48% and 43% of their mean size (mark 50%); the sign is right in 10, 11, 10, 9 and 10 of 11 (mark 80%). That passes.", "No superlattice has a check against measurements.", "Undoped rutile TiO₂ is much too soft here. Its permittivity in r²SCAN+rVV10 is about 270 along a and 440 along c, against a measured 90 and 167 at room temperature, and 115 and 251 at 4 K (Samara and Peercy). So it probably turns polar too readily with strain or dopants. In PBEsol even the stress-free crystal distorts, by its vibration at (½, ½, ¼), which the real one doesn't.", "A ferroelectric cell's permittivity is that of one frozen domain. So a dopant or strain that makes it more polar can lower it here, and yet raise it at room temperature, by bringing the Curie point nearer. No such permittivity has a check against measurements.", "A finer k-mesh moved a soft mode's force constant by up to 0.1 eV/Å² in rutile, anatase and SrTiO₃, which is about 3% of a permittivity of 100, and 30% of one of 1,000. Equivalent axes can differ by as much. Four cases were repeated whole on finer meshes, which moved their gaps by under 1%.", "In the first 63 repeats in Quantum ESPRESSO, with other potentials, PBEsol's 1/ε differed by a median 3%. Soft crystals differed more: KTaO₃'s permittivity was about 330 here and 2,500 there, and BaO's 109 and 75.", "The learned potential slightly favours polar forms. Of the first 135 cells that were searched again from another seed, two ended lower, by 1 and 4 meV per formula unit. "], "static_permittivity_normal_to_the_layers": {"r²SCAN+rVV10": 51.2, "PBEsol": 55.7}, "static_permittivity_along_a_b_c": {"r²SCAN+rVV10": [39.6, 37.2, 76.2], "PBEsol": [42.5, 40.0, 85.9]}, "mean_static_permittivity": {"r²SCAN+rVV10": 51.0, "PBEsol": 56.1}, "principal_static_permittivities": {"r²SCAN+rVV10": [25.1, 50.9, 77.1], "PBEsol": [26.5, 55.4, 86.5]}, "optical_permittivity_along_a_b_c": {"PBEsol on the r²SCAN+rVV10 structure": [5.51, 5.54, 6.45], "PBEsol": [5.48, 5.51, 6.42]}, "normal to the layers": {"static_permittivity's_numerical_range": {"r²SCAN+rVV10": [50.1, 52.3], "PBEsol": [54.4, 57.2]}, "permittivity_between_fields_of_±1_MV_per_cm": {"r²SCAN+rVV10": 50.5, "PBEsol": 55.7}, "polarisation_gained_in_each_field_uC_per_cm2": {"r²SCAN+rVV10": [4.38, 4.38], "PBEsol": [4.85, 4.85]}, "energy_stored_in_each_field_J_per_cm3": {"r²SCAN+rVV10": [2.17, 2.17], "PBEsol": [2.41, 2.41]}}, "soft_mode_along_a_b_c_per_cm": {"r²SCAN+rVV10": [180, 180, 82], "PBEsol": [157, 171, 75]}, "its_share_of_the_ions'_permittivity": {"r²SCAN+rVV10": [0.48, 0.28], "PBEsol": [0.12, 0.51, 0.32]}, "the_cell's_lowest_and_highest_optical_vibration_per_cm": {"PBEsol": [57, 798]}, "gap_eV": {"r²SCAN+rVV10": 2.73, "PBEsol": 2.36, "HSE06": 3.95, "dielectric-dependent hybrid": 3.95}, "dielectric-dependent_hybrid's_share_of_exact_exchange": 0.171, "space_group": {"r²SCAN+rVV10": "P-1", "PBEsol": "P-1", "LDA": "P-1"}, "a_b_c_A": {"r²SCAN+rVV10": [4.754, 4.745, 3.135], "PBEsol": [4.758, 4.75, 3.125]}, "angles_deg": {"r²SCAN+rVV10": [89.5, 90.5, 91.6], "PBEsol": [89.5, 90.5, 91.7]}, "volume_per_formula_unit_A3": {"r²SCAN+rVV10": 35.35, "PBEsol": 35.29}, "mean_polar_shift_of_Ti_along_a_b_c_A": {"r²SCAN+rVV10": [0.0, 0.0, 0.0], "PBEsol": [0.0, 0.0, 0.0]}, "what_explains_them_in_r²SCAN+rVV10": {"by_element": {"Ti": {"mean_bond_A": 1.939, "shortest_bond_A": 1.798, "coordination": 4.9, "mean_PBEsol_born_charge_along_a_b_c_e": [4.95, 5.06, 6.59]}, "Zr": {"mean_bond_A": 2.076, "shortest_bond_A": 2.055, "coordination": 6.0, "largest_shift_A": 0.1, "mean_PBEsol_born_charge_along_a_b_c_e": [5.94, 5.88, 6.45]}, "O": {"largest_shift_A": 0.18, "mean_PBEsol_born_charge_along_a_b_c_e": [-2.72, -2.74, -3.26]}}, "framework's_bonds": {"ideal": 96, "lost": 0, "new": 0}, "valence_edge": {"over_the_mean_potential_at_the_oxygen_cores_eV": 122.51, "elements'_shares": {"O": 1.0}}, "conduction_edge": {"over_the_mean_potential_at_the_oxygen_cores_eV": 125.24, "elements'_shares": {"Ti": 0.91, "O": 0.07}}}, "changes": {"from": "rutile TiO₂, stress-free", "1000 over the mean static permittivity": {"r²SCAN+rVV10": 16.5, "PBEsol": 15.7, "methods_agree_on_the_sign": "yes"}, "the gap, in eV": {"r²SCAN+rVV10": 0.52, "PBEsol": 0.49, "HSE06": 0.55, "dielectric-dependent hybrid": 0.95, "methods_agree_on_the_sign": "yes"}}, "r²SCAN+rVV10_structure": {"cell_A": [[-0.025, 0.025, 6.271], [4.818, -4.809, -0.039], [9.379, 9.361, 0.0]], "fractional_positions": {"Ti": "0.2568 0.5375 0.0055; 0.7568 0.5375 0.0055; 0.9716 0.0267 0.0071; 0.2432 0.9625 0.2445; 0.4716 0.0267 0.0071; 0.7432 0.9625 0.2445; 0.0284 0.4733 0.2429; 0.5284 0.4733 0.2429", "Zr": "0.2513 0.5006 0.4923; 0.7513 0.5006 0.4923; 0.9993 0.0006 0.4951; 0.2487 0.9994 0.7577; 0.4993 0.0006 0.4951; 0.7487 0.9994 0.7577; 0.0007 0.4994 0.7549; 0.5007 0.4994 0.7549", "O": "0.0027 0.5040 0.0997; 0.2436 0.1873 0.0058; 0.2619 0.8017 0.0057; 0.5027 0.5040 0.0997; 0.7436 0.1873 0.0058; 0.7619 0.8017 0.0057; 0.9973 0.9960 0.1503; 0.9971 0.9933 0.3356; 0.2564 0.3127 0.2442; 0.4973 0.9960 0.1503; 0.4971 0.9933 0.3356; 0.7564 0.3127 0.2442; 0.2381 0.6983 0.2443; 0.7381 0.6983 0.2443; 0.0010 0.5013 0.3892; 0.0009 0.4984 0.5956; 0.2511 0.1965 0.4933; 0.2475 0.8042 0.4957; 0.5010 0.5013 0.3892; 0.5009 0.4984 0.5956; 0.7511 0.1965 0.4933; 0.7475 0.8042 0.4957; 0.9991 0.0016 0.6544; 0.9990 0.9987 0.8608; 0.2489 0.3035 0.7567; 0.4991 0.0016 0.6544; 0.4990 0.9987 0.8608; 0.7489 0.3035 0.7567; 0.2525 0.6958 0.7543; 0.7525 0.6958 0.7543; 0.0029 0.5067 0.9144; 0.5029 0.5067 0.9144"}}, "run_times": ["a search with the learned potential PET-MAD (48 atoms): 265 s on 16 vCPUs (AMD EPYC).", "PBEsol relaxation in VASP, 4 runs (48 atoms): 449 to 698 s each on 32 vCPUs (AMD EPYC, Intel Xeon).", "PBEsol forces on displaced atoms in VASP, 5 runs (48 atoms): 2,227 to 7,257 s each on 32 vCPUs (AMD EPYC, Intel Xeon).", "r²SCAN+rVV10 relaxation in VASP, 2 runs (48 atoms): 1,029 to 1,827 s each on 32 vCPUs (AMD EPYC, Intel Xeon).", "PBEsol permittivity and Born charges by perturbation theory in VASP, 2 runs (48 atoms): 2,096 to 2,584 s each on 32 vCPUs (AMD EPYC).", "r²SCAN+rVV10 forces on displaced atoms in VASP, 4 runs (48 atoms): 1,221 to 1,684 s each on 32 vCPUs (AMD EPYC, Intel Xeon).", "r²SCAN+rVV10 relaxation under constant forces in VASP (48 atoms): 1,629 s on 32 vCPUs (AMD EPYC).", "r²SCAN+rVV10 levels on a fine mesh in VASP (48 atoms): 955 s on 32 vCPUs (AMD EPYC).", "PBEsol relaxation under constant forces in VASP (48 atoms): 562 s on 32 vCPUs (AMD EPYC).", "PBEsol levels on a fine mesh in VASP, 2 runs (48 atoms): 576 to 695 s each on 32 vCPUs (AMD EPYC).", "LDA relaxation in VASP (48 atoms): 767 s on 32 vCPUs (AMD EPYC).", "LDA forces on displaced atoms in VASP, 2 runs (48 atoms): 1,171 to 1,611 s each on 32 vCPUs (AMD EPYC).", "LDA permittivity and Born charges by perturbation theory in VASP (48 atoms): 1,738 s on 32 vCPUs (AMD EPYC).", "LDA relaxation under constant forces in VASP (48 atoms): 786 s on 32 vCPUs (AMD EPYC).", "LDA levels on a fine mesh in VASP (48 atoms): 557 s on 32 vCPUs (AMD EPYC).", "HSE06 single point in VASP (48 atoms): 1,205 s on 32 vCPUs (AMD EPYC).", "dielectric-dependent hybrid single point in VASP (48 atoms): 1,631 s on 32 vCPUs (AMD EPYC)."]}